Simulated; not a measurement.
{"formula": "LaPd2SbAs", "space_group": "P4/nmm", "property": "Mössbauer parameters", "of": {"nucleus": "121Sb"}, "method": {"name": "r²SCAN", "program": "dft", "known_error": "In our tests its isomer shifts missed 16 measured ones by 0.5 mm/s on average, and its quadrupole couplings missed 83 measured ones of various elements, three of them Sb's, by 10% in the median."}, "notes": ["The parameters are for atoms at rest. Velocities are for the γ ray of 37.13 keV. The coupling is eQVzz, for the ground level's tabulated quadrupole moment Q of −543 mb (Stone, IAEA, INDC(NDS)-0833, 2021).", "The isomer shift is against InSb, from the density at the nucleus by a straight line that is fitted to the measured shifts of 16 sites. In our tests that line put InSb itself at +0.47 mm/s, and not at zero. How well it ranks similar crystals hasn't been tested.", "Spin–orbit coupling is left out, which can move the gradients at and beside Sb. In our tests it moved some heavy elements' by next to nothing, and Bi's in Bi₂Se₃ by over half."], "structure": {"origin_choice": 2, "cell": {"a": 4.594, "c": 10.114}, "sites": [["La", "2c", 0.25, 0.25, 0.2636], ["Pd", "2a", 0.75, 0.25, 0], ["Pd", "2c", 0.25, 0.25, 0.6038], ["Sb", "2c", 0.25, 0.25, 0.8643], ["As", "2b", 0.75, 0.25, 0.5]], "relaxed_in": "r²SCAN", "starting_structure": "a calculated one from the Open Quantum Materials Database"}, "values": {"sites": {"Sb": {"isomer_shift_mm_per_s": 1.72, "quadrupole_coupling_mm_per_s": -1.33, "Vzz_1e21_V_per_m2": 3.03, "asymmetry": 0, "Vzz_axis": "along c (towards a neighbouring Pd)"}}}, "ground_state": {"method": "r²SCAN", "program": "dft", "energy_above_hull_meV_per_atom": 0, "magnetic_order": "none"}, "notes_on_the_results": {"notes": ["By Löwdin's projections, Sb's valence shell holds 1.54 s and 3.61 p electrons, of which the p orbital along the axis of Vzz holds 1.18 electrons, and the two across it 1.22 each on average. These counts move charge from anions to cations, so they compare only between sites with like neighbours, and to about 0.03 electron. In our tests an imbalance of under 0.2 electron followed the gradient poorly. In a few test crystals an s electron was worth about −19 mm/s of shift, and a p electron +1."]}, "run_times": {"this_property": ["r²SCAN single point with electric field gradients, 2 runs (10 atoms): 13 s (968 k-points) and 19 s (1,960 k-points) on 16 vCPUs (AMD EPYC).", "r²SCAN single point (10 atoms, 432 k-points): 37 s on 4 vCPUs (AMD EPYC).", "Together these used 11 vCPU-minutes."]}}